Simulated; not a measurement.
{"formula": "NaFeW2O8", "space_group": "P2/c", "property": "effective masses", "method": {"name": "r²SCAN+U without spin–orbit coupling or phonons, as the bare bands' conductivity masses, averaged over each edge's carriers at 300 K", "program": "The DFT code and BoltzTraP2 26.3.1"}, "notes": ["A carrier's mass is the harmonic mean over directions.", "The distance to the next band is the least at one k-point, among the states within 0.1 eV of the edge.", "The masses are averaged over magnetic domains.", "The moments are held in their order, which a real crystal may have lost at 300 K. Another order, even of nearly the same energy, can halve or double a heavy mass.", "Values are capped at 50 mₑ. A heavier mass is only rough, and the interpolation's noise can make it far too light.", "These masses can depend strongly on the U, and with the same U two codes differed by a quarter in one of our tests. Real carriers in such a crystal may hop as small polarons, which are left out.", "The remaining notes are on the crystal's structure and ground state.", "In our tests on oxides, the gap in r²SCAN with a U missed measured ones by 0.5 eV on average, and was about as often too wide as too narrow.", "r²SCAN+U can choose the wrong magnetic order, or give one to a crystal that really has none."], "caution": "Some of these results are doubtful; see the notes after them.", "structure": {"cell": {"a": 9.878, "b": 5.762, "c": 4.961, "beta": 90.47}, "sites": [["Na", "2e", 0, 0.1913, 0.25], ["Fe", "2f", 0.5, 0.1686, 0.25], ["W", "4g", 0.262, 0.3165, 0.7415], ["O", "4g", 0.145, 0.1206, 0.6184], ["O", "4g", 0.17, 0.4113, 0.0496], ["O", "4g", 0.3744, 0.3763, 0.4274], ["O", "4g", 0.3902, 0.1247, 0.908]], "relaxed_in": "r²SCAN+U (U = 2.5 eV on Fe and 3 eV on W)", "starting_structure": "a calculated one from the Materials Project"}, "values": {"electron_mass_mₑ": 48, "electron_masses_by_direction_mₑ": {"along b": 30, "along c": 35, "along a": "over 50"}, "electron_density_of_states_mass_mₑ": 17, "effective_density_of_conduction_states_at_300_K_per_cm3": 1.8e+21, "distance_to_the_next_conduction_band_of_its_spin_eV": 0.04, "hole_mass_mₑ": 5.4, "hole_masses_by_direction_mₑ": {"along c": 2.2, "along b": 11, "normal to the bc plane": "over 50"}, "hole_density_of_states_mass_mₑ": 5.4, "effective_density_of_valence_states_at_300_K_per_cm3": 3.1e+20, "distance_to_the_next_valence_band_of_its_spin_eV": 0.06}, "ground_state": {"method": "r²SCAN+U", "program": "dft", "energy_above_hull_meV_per_atom": 0, "magnetic_order": "antiferromagnetic"}, "notes_on_the_results": {"notes": ["Electrons: 29.6 mₑ along b, 35.3 along c and 1000 along a, with a harmonic mean of 47.6. Their density-of-states mass, with all bands and valleys, is 17.2 mₑ. At the edge's own wavevector, the next band of its spin lies 0.08 eV higher. Among the states within 0.1 eV of the edge, that vertical distance falls to about 0.04 eV.", "Holes: 2.24 mₑ along c, 10.9 along b and 56 normal to the bc plane, with a harmonic mean of 5.40. Their density-of-states mass, with all bands and valleys, is 5.39 mₑ. At the edge's own wavevector, the next band of its spin lies 0.19 eV lower. Among the states within 0.1 eV of the edge, that vertical distance falls to about 0.06 eV.", "The magnetic cell is twice as large as the crystal's primitive cell. That folds the bands, so the next band can be the same one, brought from another wavevector."], "on_the_method": {"known_error": "We have no test on magnets or on bands as narrow as its electrons' and holes', whose masses depend strongly on the functional and the U, and whose real carriers often hop as small polarons."}}, "run_times": {"this_property": ["r²SCAN+U single point with band energies, 8 runs (48 atoms, 64 k-points, spin-polarised): from 48 s (bands at 1 k-point) to 2.7 min (bands at 160 k-points) on 16 vCPUs (AMD EPYC), summing to 18 min.", "BoltzTraP2, band interpolation and Boltzmann transport (48 atoms, 32 bands, 318 irreducible k-points): 12 s on 4 vCPUs (AMD EPYC).", "Together these used 4.7 vCPU-hours."]}}